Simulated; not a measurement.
{"formula": "Ca2SiS4", "space_group": "P2_1", "property": "effective masses", "method": {"name": "r²SCAN without spin–orbit coupling or phonons, as the bare bands' conductivity masses, averaged over each edge's carriers at 300 K", "program": "The DFT code and BoltzTraP2 26.3.1", "known_error": "In our tests against HSE06 with spin–orbit coupling, r²SCAN's mean masses were 8% off for the electrons of 12 semiconductors and 13% off for the holes of nine, which were mostly too light."}, "notes": ["A carrier's mass is the harmonic mean over directions.", "The distance to the next band is the least at one k-point, among the states within 0.1 eV of the edge.", "Coordinates of k are in the reciprocal axes of the conventional cell.", "The remaining notes are on the crystal's structure and ground state.", "The gap in r²SCAN is typically 20 to 30% too narrow, by our tests."], "caution": "The crystal's structure or ground state is in some doubt; see the notes after the results.", "values": {"electron_mass_mₑ": 0.74, "electron_masses_by_direction_mₑ": {"at 5° from c": 0.42, "at 5° from the normal to the bc plane": 1.0, "along b": 1.4}, "electron_density_of_states_mass_mₑ": 0.85, "effective_density_of_conduction_states_at_300_K_per_cm3": 2e+19, "conduction_bottom_at": "zone-boundary point k = (0.5, 0, 0)", "distance_to_the_next_conduction_band_eV": 0.45, "hole_mass_mₑ": 1.8, "hole_masses_by_direction_mₑ": {"along b": 0.85, "along [101]": 3.1, "at 10° from [10−1]": 5.2}, "hole_density_of_states_mass_mₑ": 3.1, "effective_density_of_valence_states_at_300_K_per_cm3": 1.3e+20, "valence_top_at": "Γ", "distance_to_the_next_valence_band_eV": 0.01}, "structure": {"cell": {"a": 6.425, "b": 6.667, "c": 7.676, "beta": 107.52}, "sites": [["Ca", "2a", 0.2179, 0, 0.0505], ["Ca", "2a", 0.2568, 0.0138, 0.5641], ["Si", "2a", 0.2361, 0.4623, 0.8053], ["S", "2a", 0.0077, 0.7348, 0.2619], ["S", "2a", 0.0387, 0.7247, 0.752], ["S", "2a", 0.4153, 0.4205, 0.0821], ["S", "2a", 0.4322, 0.4281, 0.629]], "relaxed_in": "r²SCAN", "starting_structure": "a calculated one from the Open Quantum Materials Database"}, "ground_state": {"method": "r²SCAN", "program": "dft", "energy_above_hull_meV_per_atom": 39, "magnetic_order": "none"}, "notes_on_the_results": {"notes": ["The remaining notes are on the crystal's structure and ground state.", "The crystal lies 39 meV per atom above another structure of this formula, one from the Materials Project in space group Pnma."]}, "run_times": {"this_property": ["r²SCAN single point with band energies, 6 runs (14 atoms, 30 k-points): from 9 s (bands at 53 k-points) to 29 s (bands at 320 k-points) on 16 vCPUs (AMD EPYC), summing to 2.0 min.", "BoltzTraP2, band interpolation and Boltzmann transport (14 atoms, 7 bands, 652 irreducible k-points): 24 s on 4 vCPUs (AMD EPYC).", "Together these used 34 vCPU-minutes."]}}